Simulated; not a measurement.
{"formula": "CoSF", "space_group": "P2/m", "property": "dielectric response", "method": {"name": "r²SCAN finite displacements for the vibrations and the Born charges, by forces and Berry phases, and HSE06 perturbation theory for the electronic permittivity, at 0 K, in its magnetic order", "program": "dft", "known_error": "In our tests of this method on magnetic insulators in which HSE06 gave a value, most of them with a U, the electronic permittivity was typically 5% from the measured one (12 crystals, whose mean errors reached 10%), and the static one typically 7% (15, many measured at room temperature, whose mean errors reached 21%)."}, "notes": ["Perturbation theory here doesn't take r²SCAN with spin, so the electronic permittivity is HSE06's, on the same structure.", "The indices and the reflectance, at normal incidence, hold well below the gap and above the vibrations, and the polarisability is by Clausius and Mossotti's relation. A single permittivity is a mean over directions, and the single index and the reflectance follow from the mean electronic permittivity. The principal indices are listed lowest first, and the birefringence is their spread.", "Tensors have x along a and y in the plane of a and b, and a Born tensor is that of the atom at its site's listed position, with a row for each direction of the field. An element's sites are numbered in the structure's order.", "The listed frequencies are harmonic, at Γ and transverse, with each degenerate set given once. Stability away from Γ wasn't calculated.", "The remaining notes are on the crystal's structure and ground state.", "r²SCAN can choose the wrong magnetic order, or give one to a crystal that really has none."], "caution": "Some of these results are doubtful; see the notes after them.", "values": {"static_permittivity": 7.82, "electronic_permittivity": 5.64, "ionic_permittivity": 2.19, "refractive_index": 2.37, "principal_refractive_indices": [2.06, 2.401, 2.627], "birefringence": 0.567, "reflectance_below_the_gap": 0.166, "electronic_polarisability_Å3_per_formula_unit": 5.84, "static_permittivity_tensor": [[8.84, 0, -0.42], [0, 7.88, 0], [-0.42, 0, 6.75]], "electronic_permittivity_tensor": [[6.86, 0, -0.32], [0, 5.76, 0], [-0.32, 0, 4.28]], "born_charges_e": [{"site": "Co1", "mean": 2.1, "tensor": [[1.65, 0, -0.25], [0, 2.43, 0], [0.08, 0, 2.23]]}, {"site": "Co2", "mean": 0.31, "tensor": [[0.12, 0, 0.02], [0, 0.28, 0], [0.2, 0, 0.54]]}, {"site": "S", "mean": 0.09, "tensor": [[0.21, 0, 0.42], [0, 0.11, 0], [0.26, 0, -0.04]]}, {"site": "F", "mean": -1.3, "tensor": [[-1.09, 0, -0.3], [0, -1.46, 0], [-0.4, 0, -1.35]]}], "infrared_active_frequencies_cm-1": [123, 145, 189, 224, 288, 306, 323, 335, 372], "permittivity_that_each_adds": [0.0, 0.19, 0.26, 0.34, 0.05, 0.69, 0.61, 0.03, 0.01], "other_optical_frequencies_cm-1": [195, 228, 315, 344, 389, 420], "highest_polar_longitudinal_frequency_cm-1": 388}, "structure": {"cell": {"a": 4.422, "b": 3.245, "c": 5.65, "beta": 96.63}, "sites": [["Co", "1a", 0, 0, 0], ["Co", "1h", 0.5, 0.5, 0.5], ["S", "2m", 0.2066, 0, 0.6168], ["F", "2n", 0.2482, 0.5, 0.138]], "relaxed_in": "r²SCAN", "starting_structure": "a calculated one from the Open Quantum Materials Database"}, "ground_state": {"method": "r²SCAN", "program": "dft", "energy_above_hull_meV_per_atom": 137, "magnetic_order": "antiferromagnetic"}, "notes_on_the_results": {"notes": ["Of the 2.19 that the ions add to the mean permittivity, 0.69 comes from the vibration at 306 cm⁻¹ (kinetic energy 66% F and 34% Co), 0.61 from that at 323 cm⁻¹ (67% F and 27% Co) and 0.34 from that at 224 cm⁻¹ (66% F and 34% Co). The lowest vibration that adds 0.1 or more is at 145 cm⁻¹ (83% Co and 14% S), and adds 0.19. The polar vibrations' mean frequency, weighted by what each adds and taken over inverse squares, is 242 cm⁻¹.", "The lowest optical vibration's kinetic energy is 70% Co, 15% S and 14% F, and the highest one's 85% S and 15% F.", "Where the gap without exact exchange is narrow or closed, as it is here, HSE06's electronic permittivity can be far off.", "The structure's symmetry forbids piezoelectricity.", "For comparison, the crystal was relaxed again and calculated wholly in PBEsol, with a U of 3.32 eV on Co. Its volume there is 0.8% smaller. Its gap on the k-mesh is then 1.02 eV. That gives a mean electronic permittivity of 7.82 and a static one of 10.2, with the lowest vibration at 116 cm⁻¹. That relaxation, and any run in PBEsol with phonons or Berry phases, count in this record's times, but not in its values.", "The remaining notes are on the crystal's structure and ground state.", "Without a U, the gap in r²SCAN of a compound with moments on an open d shell can be several times too narrow."]}, "run_times": {"this_property": ["r²SCAN finite-difference Γ-point phonons with their ground state (12 atoms, 150 k-points, spin-polarised): 2.6 min on 16 vCPUs (AMD EPYC).", "r²SCAN single point with Berry-phase polarisation, 13 runs (12 atoms, 360 k-points, spin-polarised): 14 to 66 s each on 16 vCPUs (AMD EPYC), summing to 9.7 min.", "HSE06 single point (12 atoms, 48 k-points, spin-polarised): 27 s on 16 vCPUs (AMD EPYC).", "HSE06 DFPT permittivity and Born charges with their ground state (12 atoms, 48 k-points, further k-points of its own for the field's response, spin-polarised): 5.9 min on 32 vCPUs (AMD EPYC).", "PBEsol+U single point, 5 runs (12 atoms, spin-polarised): from 7 s (36 k-points, light settings) to 21 s (240 k-points) on 4 vCPUs (AMD EPYC), summing to 55 s.", "PBEsol+U search for the lowest filling of the orbitals, 2 runs (12 atoms, 18 k-points, spin-polarised, light settings): 5 to 34 s each on 4 vCPUs (AMD EPYC).", "PBEsol+U relaxation (12 atoms, 60 k-points, spin-polarised, 6 steps): 10 s on 16 vCPUs (AMD EPYC).", "PBEsol+U single point with band energies, 3 runs (12 atoms, 240 k-points, spin-polarised): from 9 s (bands at 30 k-points) to 14 s (bands at 137 k-points) on 16 vCPUs (AMD EPYC), summing to 33 s.", "PBEsol+U DFPT Γ-point phonons, permittivity and Born charges with their ground state (12 atoms, 150 k-points, 360-point k-mesh for the field's response in a reduced basis, 1,152-point k-mesh for the sum of the electric susceptibility, spin-polarised): 15 min on 16 vCPUs (AMD EPYC).", "Together these used 11 vCPU-hours."]}}